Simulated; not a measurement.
{"formula": "AgCuP2O6", "space_group": "C2/c", "property": "elastic stiffness", "method": {"name": "r²SCAN, from the stresses under strains of about 1% with the atoms relaxed, at 0 K", "program": "dft", "known_error": "In our tests of r²SCAN on semiconductors and insulators without moments, the bulk modulus was typically 6% from the measured one (167 crystals), and the shear modulus 4%, mostly too high (57)."}, "notes": ["The constants are the independent ones, in Voigt's notation, with x along a and y in the plane of a and b.", "The remaining notes are on the crystal's structure and ground state.", "r²SCAN binds monovalent Cu in oxides too weakly against divalent Cu and the metal, by about 0.1 eV for each Cu atom in our test against measurement. So it makes Cu₂O unstable against CuO and Cu, though the real one is stable.", "r²SCAN puts Cu's and Ag's filled d levels too high, so such a compound's gap is typically 0.8 to 1.5 eV too narrow, and can close."], "structure": {"cell": {"a": 10.703, "b": 10.682, "c": 4.721, "beta": 106.02}, "sites": [["Ag", "4e", 0, 0.1127, 0.25], ["Cu", "4e", 0, 0.7195, 0.25], ["P", "8f", 0.2093, 0.4187, 0.2155], ["O", "8f", 0.1307, 0.3043, 0.1038], ["O", "8f", 0.1465, 0.0898, 0.7051], ["O", "8f", 0.16, 0.4675, 0.4871]], "relaxed_in": "r²SCAN", "starting_structure": "a calculated one from the Alexandria database"}, "values": {"bulk_modulus_GPa": null, "shear_modulus_GPa": null, "young_modulus_GPa": null, "poisson_ratio": null, "elastically_stable": false, "elastic_constants_GPa": {"C11": 49.0, "C12": 27.5, "C13": 68.8, "C22": 43.8, "C23": 51.4, "C33": 158, "C44": 0.4, "C55": 31.3, "C66": 8.0, "C15": 23.8, "C25": 9.3, "C35": 31.3, "C46": -14.6}, "density_g_per_cm3": 4.22}, "ground_state": {"method": "r²SCAN", "program": "dft", "energy_above_hull_meV_per_atom": 83, "magnetic_order": "none"}, "notes_on_the_results": {"notes": ["The crystal is mechanically unstable, and has no moduli: a strain in the proportions ε₄ = 1, ε₆ = 0.8 lowers its energy."]}, "run_times": {"this_property": ["r²SCAN relaxation in a fixed cell for the elastic constants, 9 runs (20 atoms, 81 k-points): from 13 s to 50 s (both of those: 7 steps) on 16 vCPUs, summing to 4.3 min."]}}